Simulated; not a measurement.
{"formula": "RbGdCuS3", "space_group": "Cmcm", "property": "Mössbauer parameters", "of": {"nucleus": "155Gd"}, "method": {"name": "r²SCAN+rVV10", "program": "dft", "known_error": "In our tests its isomer shifts missed 17 measured ones by 0.02 mm/s on average, of a range of 0.7."}, "notes": ["The parameters are for atoms at rest. Velocities are for the γ ray of 86.5 keV. The coupling is eQVzz, for the ground level's tabulated quadrupole moment Q of +1270 mb (Stone, IAEA, INDC(NDS)-0833, 2021).", "The isomer shift is against a source in SmPd₃, from the density at the nucleus by a straight line that is fitted to the measured shifts of 17 sites. Thirteen of those sites are in closely related silicides, and none is in an oxide. In our tests on three metals, Vzz was 0.4 to 1.6 times the measured one.", "Spin–orbit coupling is left out, which can move the gradients at and beside Gd. In our tests it moved some heavy elements' by next to nothing, and Bi's in Bi₂Se₃ by over half.", "The gradients are those of the magnetic state, whose order, uneven filling of the orbitals or slight distortion can give a site a gradient or an asymmetry that the structure's symmetry forbids.", "The remaining notes are on the crystal's structure and ground state.", "r²SCAN+rVV10 can give a metal moments that are too large, or that the real one lacks, and can choose the wrong order."], "caution": "The crystal's structure or ground state is in some doubt; see the notes after the results.", "structure": {"cell": {"a": 3.997, "b": 13.959, "c": 10.638}, "sites": [["Rb", "4c", 0, 0.2637, 0.25], ["Gd", "4a", 0, 0, 0], ["Cu", "4c", 0, 0.547, 0.25], ["S", "4c", 0, 0.9575, 0.25], ["S", "8f", 0, 0.374, 0.5627]], "relaxed_in": "r²SCAN+rVV10", "starting_structure": "a calculated one from the Open Quantum Materials Database"}, "values": {"sites": {"Gd": {"isomer_shift_mm_per_s": 0.48, "quadrupole_coupling_mm_per_s": 3.11, "Vzz_1e21_V_per_m2": 7.07, "asymmetry": 0.11, "Vzz_axis": "at 37° to its shortest bond (to S)"}}}, "ground_state": {"method": "r²SCAN+rVV10", "program": "dft", "energy_above_hull_meV_per_atom": 61, "magnetic_order": "antiferromagnetic", "kind_of_order_is_decided_in_this_method": false}, "notes_on_the_results": {"notes": ["No hyperfine field is given, since in our tests at Eu and Gd its contact part was 3 to 8 times the whole measured field.", "The remaining notes are on the crystal's structure and ground state.", "The magnetic order is undecided, since the lowest states are too close to rank with confidence."]}, "run_times": {"this_property": ["r²SCAN+rVV10 single point with electric field gradients, 2 runs (24 atoms, spin-polarised): 1.7 min (162 k-points) and 3.4 min (320 k-points) on 16 vCPUs (Intel Xeon)."]}}